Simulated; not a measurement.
{"formula": "Bi2I4O13", "space_group": "P2_12_12_1", "property": "relaxed structure and ground state", "method": {"name": "r²SCAN+rVV10", "program": "dft", "spin_orbit_shift_from": {"band gap": "r²SCAN+rVV10+SOC", "formation energy": "r²SCAN+rVV10+SOC"}, "in_general": "The crystal is relaxed with density functional theory in a plane-wave PAW code, using r²SCAN+rVV10, with spin. That is r²SCAN, a meta-GGA functional, with the nonlocal rVV10 term for dispersion forces. DFT starts from a learned potential's guess (PET-MAD or PET-OMat) where that lies near the starting structure, and from the starting structure too where the guess goes far. A few collinear magnetic orders are tried wherever a moment survives, and the relaxation keeps the starting symmetry unless such an order lowers it. All this is at 0 K, for perfectly ordered crystals, without zero-point energy, spin–orbit coupling or a Hubbard U."}, "caution": "Some of these results are doubtful; see the notes after them.", "structure": {"cell": {"a": 5.649, "b": 12.315, "c": 16.805}, "sites": [["Bi", "4a", 0.2194, 0.1545, 0.1751], ["Bi", "4a", 0.2335, 0.5111, 0.2017], ["I", "4a", 0.065, 0.142, 0.9697], ["I", "4a", 0.1239, 0.5478, 0.929], ["I", "4a", 0.1898, 0.8275, 0.2352], ["I", "4a", 0.2352, 0.8329, 0.9132], ["O", "4a", 0.0238, 0.0691, 0.3996], ["O", "4a", 0.0331, 0.5071, 0.5588], ["O", "4a", 0.0417, 0.6319, 0.4255], ["O", "4a", 0.0659, 0.1658, 0.5565], ["O", "4a", 0.0827, 0.5364, 0.8213], ["O", "4a", 0.0882, 0.9412, 0.5497], ["O", "4a", 0.0858, 0.3303, 0.2033], ["O", "4a", 0.0884, 0.8442, 0.8159], ["O", "4a", 0.0963, 0.2904, 0.3935], ["O", "4a", 0.0982, 0.983, 0.2246], ["O", "4a", 0.0964, 0.1557, 0.8143], ["O", "4a", 0.1335, 0.6664, 0.2624], ["O", "4a", 0.1988, 0.7155, 0.5602]], "relaxed_in": "r²SCAN+rVV10", "starting_structure": "a measured one from the Crystallography Open Database", "before_relaxation": {"space_group": "P2_12_12_1", "cell": {"a": 5.683, "b": 12.394, "c": 16.849}, "sites": [["Bi", "4a", 0.216, 0.1559, 0.175], ["Bi", "4a", 0.2277, 0.5123, 0.2027], ["I", "4a", 0.0604, 0.1405, 0.97], ["I", "4a", 0.1202, 0.547, 0.9276], ["I", "4a", 0.1887, 0.8279, 0.2353], ["I", "4a", 0.236, 0.8325, 0.9115], ["O", "4a", 0.0286, 0.0683, 0.3987], ["O", "4a", 0.0369, 0.5066, 0.5579], ["O", "4a", 0.0416, 0.632, 0.4238], ["O", "4a", 0.0634, 0.1642, 0.5576], ["O", "4a", 0.0818, 0.537, 0.8196], ["O", "4a", 0.0861, 0.9418, 0.5498], ["O", "4a", 0.0867, 0.3312, 0.2025], ["O", "4a", 0.0867, 0.8439, 0.8164], ["O", "4a", 0.0963, 0.2881, 0.3918], ["O", "4a", 0.0968, 0.9816, 0.2249], ["O", "4a", 0.1012, 0.1552, 0.8149], ["O", "4a", 0.1296, 0.6646, 0.2623], ["O", "4a", 0.1964, 0.7158, 0.5593]]}}, "values": {"volume_Å3_per_atom": 15.38, "density_g_per_cm3": 6.44, "formation_energy_eV_per_atom": -0.677, "cohesive_energy_eV_per_atom": 3.2, "band_gap_eV": 3.43, "least_direct_gap_eV": 3.43, "formation_energy_with_spin_orbit_eV_per_atom": -0.61, "band_gap_with_spin_orbit_eV": 3.19, "magnetic_order": "none"}, "measured": ["Measured at 163 K: a = 5.683 Å, b = 12.394 Å and c = 16.849 Å (Cao et al., Inorganic Chemistry, 2011; COD 4327180). The relaxed volume is 1.5% smaller. In the measured cell, the relaxed fractional coordinates put every atom within 0.04 Å of its measured place."], "notes_on_the_results": {"notes": ["Relaxed Bi₂I₄O₁₃: space group P2_12_12_1, 76 atoms in the primitive cell, 15.38 Å³ per atom, 6.44 g/cm³", "Neighbours: Bi1 has 7 O at 2.26 to 2.65 Å [2 more O at 3.12 to 3.17 Å]. Bi2 has 8 O (5 at 2.24 to 2.38 and 3 at 2.70 to 2.91 Å). I1, I2 and I4 have 3 O at 1.81 to 1.87 Å [IO₃ trigonal pyramid]. I3 has 4 O at 1.81 to 2.06 Å. O1, O3 and O5 have 1 I at 1.83 to 1.87 Å and 1 Bi at 2.26 to 2.35 Å (I–O–Bi 119 to 144°). O2, O6 and O11 have 1 I at 1.81 to 1.82 Å and 1 Bi at 2.65 to 2.91 Å (I–O–Bi 116 to 119°). O4 and O9 have 1 I at 1.82 Å. O7, O10 and O12 have 1 I at 1.87 to 2.06 Å and 2 Bi at 2.24 to 2.38 Å. O8 has 1 I at 1.84 Å and 2 Bi at 2.60 and 2.70 Å. O13 has 1 I at 1.81 Å and 1 Bi at 2.55 Å (I–O–Bi 132°). The shortest Bi–Bi distance is 3.73 Å.", "Formation energy: −0.677 eV per atom, from rhombohedral Bi (space group R-3m), solid I₂ (space group Cmce) and O₂ molecules.", "Magnetism: no moments survive from a start with parallel spins.", "Band gap (r²SCAN+rVV10): 3.43 eV, direct, at Γ.", "Band gap in r²SCAN+rVV10, with spin–orbit coupling: 3.19 eV, against 3.43 eV without it. The edges weren't searched for, so the gap with it may be narrower. With it the gap is direct, or nearly so.", "In r²SCAN+rVV10 the coupling raises the formation energy by 0.067 eV per atom, to −0.610."], "on_the_method": {"caveats": ["The edges weren't searched for, so the gap with spin–orbit coupling may be narrower. With it the gap is direct, or nearly so."]}}, "run_times": {"this_calculation": ["The learned potential PET-MAD, first guess at the structure, which DFT may not use (76 atoms): 23 s on 4 vCPUs (AMD EPYC).", "r²SCAN+rVV10 single point, 3 runs (76 atoms): from 16 s (6 k-points) to 1.9 min (8 k-points, spin-polarised) on 16 vCPUs, summing to 3.3 min.", "r²SCAN+rVV10 relaxation (76 atoms, 8 k-points, 11 steps): 2.0 min on 16 vCPUs (AMD EPYC).", "r²SCAN+rVV10 single point with band energies, 2 runs (76 atoms, 8 k-points): 50 s (bands at 10 k-points) and 69 s (bands at 26 k-points) on 16 vCPUs.", "r²SCAN+rVV10+SOC single point with band energies (76 atoms, 6 k-points, bands at 10 k-points): 3.8 min on 16 vCPUs (Intel Xeon).", "Together these used 3.0 vCPU-hours."]}}